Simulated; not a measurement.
{"formula": "Re2O7", "space_group": "P2_12_12_1", "property": "relaxed structure and ground state", "method": {"name": "optB86b-vdW", "program": "VASP 6.6.1", "in_general": "The crystal is relaxed with density functional theory in VASP, a plane-wave PAW code, using optB86b-vdW, a nonlocal van der Waals functional, with spin. DFT starts from a learned potential's guess (PET-MAD or PET-OMat) where that lies near the starting structure, and from the starting structure too where the guess goes far. A few collinear magnetic orders are tried wherever a moment survives, and the relaxation keeps the starting symmetry unless such an order lowers it. All this is at 0 K, for perfectly ordered crystals, without zero-point energy, spin–orbit coupling or a Hubbard U. VASP gives the energies, forces and stresses, and our own optimiser moves the atoms and the cell, with the stress corrected for the finite cutoff."}, "structure": {"cell": {"a": 5.454, "b": 12.486, "c": 15.267}, "sites": [["Re", "4a", 0.0701, 0.2329, 0.1357], ["Re", "4a", 0.0715, 0.4777, 0.871], ["Re", "4a", 0.1704, 0.0283, 0.8566], ["Re", "4a", 0.1831, 0.7793, 0.1364], ["O", "4a", 0.0126, 0.2574, 0.2722], ["O", "4a", 0.0187, 0.5065, 0.7369], ["O", "4a", 0.0219, 0.211, 0.0268], ["O", "4a", 0.0155, 0.4446, 0.9778], ["O", "4a", 0.0532, 0.7321, 0.0421], ["O", "4a", 0.0325, 0.9858, 0.9509], ["O", "4a", 0.0535, 0.2908, 0.6555], ["O", "4a", 0.0679, 0.0444, 0.3416], ["O", "4a", 0.2288, 0.0828, 0.6273], ["O", "4a", 0.2353, 0.8346, 0.3618], ["O", "4a", 0.2386, 0.4135, 0.38], ["O", "4a", 0.22, 0.6244, 0.3387], ["O", "4a", 0.2214, 0.8713, 0.6624], ["O", "4a", 0.258, 0.343, 0.1351]], "relaxed_in": "optB86b-vdW", "starting_structure": "a measured one from the Crystallography Open Database", "before_relaxation": {"space_group": "P2_12_12_1", "cell": {"a": 5.448, "b": 12.508, "c": 15.196}, "sites": [["Re", "4a", 0.0629, 0.2326, 0.1363], ["Re", "4a", 0.0656, 0.4749, 0.8697], ["Re", "4a", 0.1745, 0.0262, 0.8573], ["Re", "4a", 0.192, 0.7803, 0.1365], ["O", "4a", 0.011, 0.2522, 0.2725], ["O", "4a", 0.013, 0.5006, 0.7349], ["O", "4a", 0.017, 0.2157, 0.0273], ["O", "4a", 0.019, 0.4482, 0.9747], ["O", "4a", 0.033, 0.7372, 0.0437], ["O", "4a", 0.037, 0.9853, 0.9504], ["O", "4a", 0.042, 0.2904, 0.65], ["O", "4a", 0.079, 0.052, 0.3421], ["O", "4a", 0.217, 0.0837, 0.6313], ["O", "4a", 0.231, 0.8386, 0.3622], ["O", "4a", 0.234, 0.4191, 0.3822], ["O", "4a", 0.238, 0.6261, 0.3375], ["O", "4a", 0.245, 0.8753, 0.6628], ["O", "4a", 0.25, 0.3394, 0.1359]]}}, "values": {"volume_Å3_per_atom": 14.44, "density_g_per_cm3": 6.19, "formation_energy_eV_per_atom": -1.629, "band_gap_eV": 2.75, "least_direct_gap_eV": 2.77, "magnetic_order": "none"}, "measured": ["Measured at an unlisted temperature: a = 5.448 Å, b = 12.508 Å and c = 15.196 Å (Krebs et al., Inorganic Chemistry 8, 436, 1969; COD 4343785). The relaxed volume is 0.4% larger. In the measured cell, the relaxed fractional coordinates put every atom within 0.14 Å of its measured place."], "notes_on_the_results": {"notes": ["Relaxed Re₂O₇: space group P2_12_12_1, 72 atoms in the primitive cell, 14.44 Å³ per atom, 6.19 g/cm³", "Neighbours: Re1 and Re2 have 6 O (3 at 1.71 to 1.78 and 3 at 2.09 to 2.14 Å) [ReO₆ octahedron, uneven bonds, angles 77 to 103°]. Re3 and Re4 have 4 O at 1.71 to 1.79 Å [ReO₄ tetrahedron, angles 106 to 113°]. O1, O2, O9, O10, O12 and O13 have 2 Re (1 at 1.78 to 1.79 and 1 at 2.09 to 2.14 Å) (144 to 152° apart). O3, O4, O5, O6, O7, O8, O11 and O14 have 1 Re at 1.71 Å. The shortest Re–Re distance is 3.69 Å.", "The strongest bonds, judged by their lengths, form layers, and the shortest contact between those is O–O at 2.90 Å.", "Formation energy: −1.629 eV per atom, from hcp Re (space group P6_3/mmc) and O₂ molecules.", "Magnetism: no moments survive from a start with parallel spins.", "Band gap (optB86b-vdW): 2.75 eV, indirect, from Γ to the zone-boundary point k = (0, 0.5, 0). At their nearest, the two edges' k-points lie 0.25 Å⁻¹ apart. The least direct gap is 2.77 eV, at Γ. Here k is in the reciprocal axes of the conventional cell."]}, "run_times": {"this_calculation": ["The learned potential PET-MAD, first guess at the structure, which DFT may not use (72 atoms): 17 s on 4 vCPUs (Intel Xeon).", "VASP, optB86b-vdW single point (72 atoms, 6 k-points, spin-polarised, light settings): 8.0 min on 32 vCPUs (AMD EPYC).", "The learned potential PET-OMat, finite-difference Hessian to precondition DFT's relaxation, 2 runs (72 atoms): 26 s each on 4 vCPUs (Intel Xeon).", "VASP, optB86b-vdW relaxation, 2 runs (72 atoms): 47 min (20 k-points, 3 steps) and 2.2 h (6 k-points, 10 steps) on 32 vCPUs.", "VASP, optB86b-vdW single point with band energies (72 atoms, 12 k-points, bands at 54 k-points): 61 min on 32 vCPUs (AMD EPYC).", "Together these used 131 vCPU-hours."]}}